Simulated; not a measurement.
{"subject": "A step of wet etching: the Si–Si bond of SiF₃–SiH₂OH, attacked in water by F⁻, with 3 further water molecules", "context": "The cluster is a free molecule that stands for one site of silicon, with no lattice to hold it. The etchant is met in ammonium fluoride and buffered HF. Clusters and etchants are crossed systematically, so this needn't be a workable etch, and one step's rate isn't a film's etch rate.", "cluster_smiles": "O[SiH2:2][Si:1](F)(F)F", "etchant_smiles": "[F-:3]", "numbered_atoms": "1 is the centre, 2 leaves it, and 3 or an atom like it attacks. Protons on N, O, S and halogens are free to move, so the names are of the starting forms.", "total_charge": -1, "method": {"search": "A learned potential (OrbMol-v2), with a correction for the solvent that we fitted to DFT, searched at random for the complexes, intermediates and saddles, with protons passing directly or by way of the other molecules. It kept only paths on which the named etchant breaks the named bond, though a water may bind the centre too, and which leave the cluster's other bonds whole. So an attack by another of the molecules, on another bond or on a capping group may be faster. Most of that search ran on a quicker network that we taught to copy the potential, which then refined the lowest. All structures are closed shells, so no path by way of radicals, or of the solid's own electrons and holes, was searched.", "structures_and_vibrations": "B3LYP-D4 in PySCF, in a C-PCM continuum of water with SMD's radii (but at least 2 Å for metals), then converged the lowest candidates, followed each saddle downhill to both its ends by relaxations in short steps, and gave the vibrations, by differences of its forces. Its basis is def2-SVP on H to F, and def2-TZVP on heavier atoms without the main groups' f functions, with diffuse functions on N, chalcogens and halogens. Every structure, vibration and energy here is from DFT or beyond. ", "energies": "Final energies are single points by PySCF, in the def2-TZVPD basis with density fitting, in SMD's continuum of water at 25 °C, with SMD18's radii for Br and I and at least 2 Å for each metal. Elements past Kr have def2's scalar-relativistic core potentials, and there is no other relativity, no spin–orbit coupling and no counterpoise correction. The second continuum is C-PCM, with 1.2 times the van der Waals radii (1.32 Å for H, and at least 2.4 Å for metals) and no surface tensions. The values in a vacuum are on the same structures. There most ions with two or more negative charges don't bind their last electrons, which only the basis holds in. CCSD(T) is a composite estimate of its basis limit in a vacuum, with ωB97M-V's solvation energy added: Hartree–Fock in quadruple zeta, MP2's correlation extrapolated from triple and quadruple zeta (both by PySCF), and Psi4's DLPNO-CCSD(T) less its local MP2 in triple zeta, with its normal cut-offs, but for a tight one on pairs and looser ones on triples. The bases are jun-cc-pV(n+d)Z for H, B to F and Al to Cl, cc-pwCVnZ for the d block, and aug-cc-pwCVnZ less its highest diffuse shell for the heavier p block, with core potentials from Cu on. The d block's outer cores and the heavier p block's d shells are correlated, and other cores are frozen. On 14 small reactions of ours, the local approximation was 0.014 eV (0.6% of their mean size) from canonical CCSD(T) on average, and at most 0.04 eV (3%), and bound every complex a little too weakly.", "charges_and_bond_orders": "Charges, Wiberg's bond orders (both in intrinsic atomic orbitals) and frontier levels are ωB97M-V's in SMD. Atoms are numbered by their lines in that point's own structure, and angles are in degrees.", "free_energies": "A free energy adds to each method's energy the zero-point and thermal terms of a rigid rotor and harmonic oscillator, with Grimme's free-rotor entropy for soft modes, at 1 mol/L. Each state is the lowest arrangement that was found for it, with no symmetry number or entropy of conformers, so values are for one bond. Changes of conformer and of hydrogen bonds, the moves of protons away from an intermediate's centre or within the reactants' and products' complexes, and a metal's uptake of water are all taken to be fast.", "barriers_and_rates": "The barrier is the largest rise in free energy along the path, from the separate reactants, their complex, or any intermediate that is reached before that rise's top. B3LYP-D4, with estimated thermal terms, judges which minima off the path are so reached. But where such a minimum seemed deep enough to raise the barrier, and its way in lay within about 30 kJ/mol of that top, ωB97M-V at 25 °C settles it for all methods. Every method's barrier is along the path that is lowest by ωB97M-V, which needn't be its own lowest. Rates are Eyring's, with no tunnelling or recrossing. The continuum is that of pure water at 25 °C at every temperature, which is a rough stand-in for a hot or concentrated bath, and its own entropy is counted in the energy. Bringing molecules together costs a gas's entropy here, so a barrier from the separate reactants probably grows too fast with temperature, by roughly 15 kJ/mol in 100 K, and these rates give no reliable activation energy."}, "known_errors": "These calculations missed their check against measurements, in every method. On 31 measured rates of molecules in water, ωB97M-V's barriers are 13 kJ/mol (17%) off on average, which is over a hundredfold in rate. It orders 49 of 53 clearly different pairs of molecules' rates rightly, but its differences are about as far off as the measured ones are large. Against 19 etch rates of Si, Ge and their compounds, each taken as one site's barrier, it's 27 kJ/mol (30%) off, and orders only 16 of 21 clear pairs rightly, so it doesn't predict selectivities. Its 22 activation energies are 30 kJ/mol (51%) too low on average. No molecule tested an oxidation, fluoride's attack on Si, or any bond of Si or Ge but Si–O, and nothing tested HfO₂, ZrO₂, a low-k film or any III–V compound but AlN. For Si–Si and Si–H bonds, ωB97M-V's barriers are 4 kJ/mol (5%) off on average against five etch rates of silicon, in baths with no oxidant. In our own tests, three new searches in place of the one, with an earlier and less thorough way of following them up, moved 102 barriers by 4 kJ/mol (6%) on average, 13 of them by over 10, and by at most 26. Converging and vibrating the structures again in a triple-zeta basis on every atom moved 21 smaller cases' barriers by 1.2 kJ/mol (1.4%) on average, and by at most 4. The forces leave out the grid's response. Adding it, on a finer grid, moved 34 structures' free energies by 0.3 kJ/mol on average (0.4% of a typical barrier), and by at most 3.", "separate_reactants": {"about": "The zero of every level is the cluster alone at 1 mol/L, and the etchant together with its waters at 1 mol/L, each in the continuum.", "cluster": {"centre": "Si3", "centre's_charge": 1.65, "centre's_neighbours": [{"atoms": "Si3–Si2", "group": "SiH₂(O), which leaves", "length_ang": 2.35, "bond_order": 0.88, "charge": 0.85}, {"atoms": "Si3–F4", "group": "F", "length_ang": 1.604, "bond_order": 0.65, "charge": -0.58, "hydrogen_bonds_accepted": 0, "angle_from_the_leaving_atom": 114}, {"atoms": "Si3–F5", "group": "F", "length_ang": 1.604, "bond_order": 0.64, "charge": -0.58, "hydrogen_bonds_accepted": 0, "angle_from_the_leaving_atom": 114}, {"atoms": "Si3–F6", "group": "F", "length_ang": 1.605, "bond_order": 0.64, "charge": -0.58, "hydrogen_bonds_accepted": 0, "angle_from_the_leaving_atom": 113}], "highest_filled_eV": -10.71, "lowest_empty_eV": 0.582}, "etchant_with_its_waters": {"molecules": "F⁻ + 3 H₂O", "highest_filled_eV": -11.043, "imaginary_modes_counted_as_real_per_cm": ["44i"]}}, "mechanism": "associative: the centre takes a new group, and the bond breaks afterwards", "lowest_path_found": [{"point": "the reactants' complex", "molecules": "Si₂H₃OF₃ + F⁻ + 3 H₂O", "free_energy_at_25_C_kJ_per_mol": {"ωB97M-V": 3.5, "PBE0-D3(BJ)": 6.7, "r²SCAN-D4": -0.9, "LC-ωPBE-D3(BJ)": 10.2, "CCSD(T)": 8.4, "ωB97M-V in C-PCM": 1.7}, "energy_without_thermal_terms_by_ωB97M-V_kJ_per_mol": -59.6, "centre": "Si3", "centre's_charge": 1.6, "centre's_neighbours": [{"atoms": "Si3–Si2", "group": "SiH₂(O), which leaves", "length_ang": 2.346, "bond_order": 0.88, "charge": 0.84}, {"atoms": "Si3–F4", "group": "F", "length_ang": 1.615, "bond_order": 0.62, "charge": -0.57, "hydrogen_bonds_accepted": 1, "angle_from_the_leaving_atom": 119}, {"atoms": "Si3–F5", "group": "F", "length_ang": 1.631, "bond_order": 0.6, "charge": -0.6, "hydrogen_bonds_accepted": 0, "angle_from_the_leaving_atom": 106}, {"atoms": "Si3–F6", "group": "F", "length_ang": 1.611, "bond_order": 0.63, "charge": -0.58, "hydrogen_bonds_accepted": 0, "angle_from_the_leaving_atom": 120}], "imaginary_modes_counted_as_real_per_cm": ["46i", "4i"]}, {"point": "saddle 1", "what": "Between the two ends of its descents, Si3–F7 forms.", "unstable_mode_per_cm": "47i", "that_mode_mostly_changes": ["Si3–F7"], "free_energy_at_25_C_kJ_per_mol": {"ωB97M-V": 6.1, "PBE0-D3(BJ)": 11.0, "r²SCAN-D4": 0.6, "LC-ωPBE-D3(BJ)": 11.9, "CCSD(T)": 9.2, "ωB97M-V in C-PCM": 10.4}, "energy_without_thermal_terms_by_ωB97M-V_kJ_per_mol": -54.7, "centre": "Si3", "centre's_charge": 1.62, "centre's_neighbours": [{"atoms": "Si3–Si2", "group": "SiH₂(O), which leaves", "length_ang": 2.347, "bond_order": 0.89, "charge": 0.83}, {"atoms": "Si3–F4", "group": "F", "length_ang": 1.618, "bond_order": 0.62, "charge": -0.59, "hydrogen_bonds_accepted": 0, "angle_from_the_leaving_atom": 107}, {"atoms": "Si3–F5", "group": "F", "length_ang": 1.605, "bond_order": 0.64, "charge": -0.57, "hydrogen_bonds_accepted": 0, "angle_from_the_leaving_atom": 118}, {"atoms": "Si3–F6", "group": "F", "length_ang": 1.604, "bond_order": 0.64, "charge": -0.57, "hydrogen_bonds_accepted": 0, "angle_from_the_leaving_atom": 118}, {"atoms": "Si3–F7", "group": "F", "length_ang": 2.808, "bond_order": 0.07, "charge": -0.65, "hydrogen_bonds_accepted": 4, "angle_from_the_leaving_atom": 75}]}, {"point": "intermediate 1", "what": "an adduct", "molecules": "Si₂H₃OF₄⁻ + 3 H₂O", "free_energy_at_25_C_kJ_per_mol": {"ωB97M-V": -32.1, "PBE0-D3(BJ)": -27.9, "r²SCAN-D4": -34.9, "LC-ωPBE-D3(BJ)": -24.6, "CCSD(T)": -26.0, "ωB97M-V in C-PCM": -36.7}, "energy_without_thermal_terms_by_ωB97M-V_kJ_per_mol": -108.3, "centre": "Si3", "centre's_charge": 1.64, "centre's_neighbours": [{"atoms": "Si3–Si2", "group": "SiH₂(O), which leaves", "length_ang": 2.347, "bond_order": 0.86, "charge": 0.74}, {"atoms": "Si3–F4", "group": "F", "length_ang": 1.657, "bond_order": 0.57, "charge": -0.59, "hydrogen_bonds_accepted": 1, "angle_from_the_leaving_atom": 122}, {"atoms": "Si3–F5", "group": "F", "length_ang": 1.716, "bond_order": 0.49, "charge": -0.65, "hydrogen_bonds_accepted": 0, "angle_from_the_leaving_atom": 89}, {"atoms": "Si3–F6", "group": "F", "length_ang": 1.645, "bond_order": 0.59, "charge": -0.6, "hydrogen_bonds_accepted": 0, "angle_from_the_leaving_atom": 126}, {"atoms": "Si3–F7", "group": "F", "length_ang": 1.735, "bond_order": 0.47, "charge": -0.63, "hydrogen_bonds_accepted": 1, "angle_from_the_leaving_atom": 93}]}, {"point": "saddle 2", "what": "Between the two ends of its descents, Si3–O10 forms, Si3–Si2 breaks and H11 moves from O10 to O1.", "unstable_mode_per_cm": "106i", "that_mode_mostly_changes": ["Si2–Si3"], "free_energy_at_25_C_kJ_per_mol": {"ωB97M-V": 47.7, "PBE0-D3(BJ)": 63.0, "r²SCAN-D4": 52.3, "LC-ωPBE-D3(BJ)": 75.9, "CCSD(T)": 65.1, "ωB97M-V in C-PCM": 40.7}, "energy_without_thermal_terms_by_ωB97M-V_kJ_per_mol": -33.5, "centre": "Si3", "centre's_charge": 1.98, "centre's_neighbours": [{"atoms": "Si3–Si2", "group": "SiH₂(O), which leaves", "length_ang": 3.214, "bond_order": 0.2, "charge": 0.17}, {"atoms": "Si3–F4", "group": "F", "length_ang": 1.692, "bond_order": 0.5, "charge": -0.6, "hydrogen_bonds_accepted": 1, "angle_from_the_leaving_atom": 74}, {"atoms": "Si3–F5", "group": "F", "length_ang": 1.644, "bond_order": 0.57, "charge": -0.62, "hydrogen_bonds_accepted": 0, "angle_from_the_leaving_atom": 170}, {"atoms": "Si3–F6", "group": "F", "length_ang": 1.679, "bond_order": 0.54, "charge": -0.63, "hydrogen_bonds_accepted": 0, "angle_from_the_leaving_atom": 92}, {"atoms": "Si3–F7", "group": "F", "length_ang": 1.662, "bond_order": 0.56, "charge": -0.62, "hydrogen_bonds_accepted": 0, "angle_from_the_leaving_atom": 85}, {"atoms": "Si3–O10", "group": "OH", "length_ang": 1.719, "bond_order": 0.61, "charge": -0.88, "hydrogen_bonds_accepted": 1, "angle_from_the_leaving_atom": 75}]}, {"point": "intermediate 2", "what": "an intermediate with the bond broken and a new group on the centre", "molecules": "SiHOF₄⁻ + SiH₄O + 2 H₂O", "free_energy_at_25_C_kJ_per_mol": {"ωB97M-V": 19.2, "PBE0-D3(BJ)": 31.6, "r²SCAN-D4": 22.0, "LC-ωPBE-D3(BJ)": 46.8, "CCSD(T)": 29.9, "ωB97M-V in C-PCM": 11.6}, "energy_without_thermal_terms_by_ωB97M-V_kJ_per_mol": -57.6, "centre": "Si3", "centre's_charge": 2.05, "centre's_neighbours": [{"atoms": "Si3–Si2", "group": "SiH₂(O), which leaves", "length_ang": 4.921, "bond_order": 0, "charge": 0.14}, {"atoms": "Si3–F4", "group": "F", "length_ang": 1.71, "bond_order": 0.49, "charge": -0.62, "hydrogen_bonds_accepted": 1, "angle_from_the_leaving_atom": 83}, {"atoms": "Si3–F5", "group": "F", "length_ang": 1.634, "bond_order": 0.6, "charge": -0.6, "hydrogen_bonds_accepted": 0, "angle_from_the_leaving_atom": 154}, {"atoms": "Si3–F6", "group": "F", "length_ang": 1.689, "bond_order": 0.53, "charge": -0.65, "hydrogen_bonds_accepted": 0, "angle_from_the_leaving_atom": 99}, {"atoms": "Si3–F7", "group": "F", "length_ang": 1.636, "bond_order": 0.59, "charge": -0.6, "hydrogen_bonds_accepted": 0, "angle_from_the_leaving_atom": 87}, {"atoms": "Si3–O10", "group": "OH", "length_ang": 1.661, "bond_order": 0.7, "charge": -0.88, "hydrogen_bonds_accepted": 1, "angle_from_the_leaving_atom": 35}]}, {"point": "saddle 3", "what": "Between the two ends of its descents, H14 moves from O1 to O9, H16 moves from O9 to O10, H17 moves from O8 to Si2 and H19 moves from O10 to O8.", "unstable_mode_per_cm": "414i", "that_mode_mostly_changes": ["O9–H16", "O10–H16"], "free_energy_at_25_C_kJ_per_mol": {"ωB97M-V": 32.5, "PBE0-D3(BJ)": 34.1, "r²SCAN-D4": 21.4, "LC-ωPBE-D3(BJ)": 51.8, "CCSD(T)": 44.8, "ωB97M-V in C-PCM": 22.8}, "energy_without_thermal_terms_by_ωB97M-V_kJ_per_mol": -30.6, "centre": "Si3", "centre's_charge": 2.08, "centre's_neighbours": [{"atoms": "Si3–Si2", "group": "SiH₂(O), which leaves", "length_ang": 6.069, "bond_order": 0, "charge": 0.2}, {"atoms": "Si3–F4", "group": "F", "length_ang": 1.678, "bond_order": 0.53, "charge": -0.65, "hydrogen_bonds_accepted": 0, "angle_from_the_leaving_atom": 94}, {"atoms": "Si3–F5", "group": "F", "length_ang": 1.68, "bond_order": 0.53, "charge": -0.65, "hydrogen_bonds_accepted": 0, "angle_from_the_leaving_atom": 85}, {"atoms": "Si3–F6", "group": "F", "length_ang": 1.632, "bond_order": 0.6, "charge": -0.6, "hydrogen_bonds_accepted": 0, "angle_from_the_leaving_atom": 120}, {"atoms": "Si3–F7", "group": "F", "length_ang": 1.632, "bond_order": 0.6, "charge": -0.6, "hydrogen_bonds_accepted": 0, "angle_from_the_leaving_atom": 123}, {"atoms": "Si3–O10", "group": "OH₂", "length_ang": 1.688, "bond_order": 0.62, "charge": -0.79, "hydrogen_bonds_accepted": 0, "angle_from_the_leaving_atom": 5}], "other_changing_bonds": [{"atoms": "O1–H14", "length_ang": 1.536, "bond_order": 0.18}, {"atoms": "O8–H17", "length_ang": 1.023, "bond_order": 0.67}, {"atoms": "O8–H19", "length_ang": 1.507, "bond_order": 0.2}, {"atoms": "O9–H14", "length_ang": 1.024, "bond_order": 0.66}, {"atoms": "O9–H16", "length_ang": 1.266, "bond_order": 0.36}, {"atoms": "O10–H16", "length_ang": 1.152, "bond_order": 0.46}, {"atoms": "O10–H19", "length_ang": 1.036, "bond_order": 0.62}], "other_imaginary_modes_counted_as_real_per_cm": ["15i"]}, {"point": "the products' complex", "molecules": "SiHOF₄⁻ + SiH₄O + 2 H₂O", "free_energy_at_25_C_kJ_per_mol": {"ωB97M-V": -155.5, "PBE0-D3(BJ)": -135.1, "r²SCAN-D4": -156.0, "LC-ωPBE-D3(BJ)": -137.8, "CCSD(T)": -153.2, "ωB97M-V in C-PCM": -168.2}, "energy_without_thermal_terms_by_ωB97M-V_kJ_per_mol": -226.4, "centre": "Si3", "centre's_charge": 2.05, "centre's_neighbours": [{"atoms": "Si3–Si2", "group": "SiH₃(O), which leaves", "length_ang": 4.33, "bond_order": 0, "charge": 1.03}, {"atoms": "Si3–F4", "group": "F", "length_ang": 1.693, "bond_order": 0.51, "charge": -0.65, "hydrogen_bonds_accepted": 0}, {"atoms": "Si3–F5", "group": "F", "length_ang": 1.641, "bond_order": 0.59, "charge": -0.61, "hydrogen_bonds_accepted": 0}, {"atoms": "Si3–F6", "group": "F", "length_ang": 1.697, "bond_order": 0.52, "charge": -0.65, "hydrogen_bonds_accepted": 0}, {"atoms": "Si3–F7", "group": "F", "length_ang": 1.639, "bond_order": 0.59, "charge": -0.61, "hydrogen_bonds_accepted": 0}, {"atoms": "Si3–O10", "group": "OH", "length_ang": 1.658, "bond_order": 0.7, "charge": -0.89, "hydrogen_bonds_accepted": 1}]}], "barrier": {"at_25_C_kJ_per_mol": {"ωB97M-V": 79.8, "PBE0-D3(BJ)": 90.9, "r²SCAN-D4": 87.1, "LC-ωPBE-D3(BJ)": 100.5, "CCSD(T)": 91.1, "ωB97M-V in C-PCM": 77.3}, "range_over_the_methods_kJ_per_mol": 23.2, "that_range_as_percent_of_ωB97M-V's_barrier": 29, "by_ωB97M-V_it_runs": "from intermediate 1 to saddle 2", "its_parts_by_ωB97M-V_kJ_per_mol": {"energy_in_a_vacuum": 106.7, "the_continuum": -32.0, "zero_point_energy": 0.3, "thermal_enthalpy": -4.9, "minus_T_times_entropy": 9.7}, "the_same_rise_by_the_structures'_B3LYP-D4_kJ_per_mol": 94.6}, "rates": [{"celsius": 25, "barrier_by_ωB97M-V_kJ_per_mol": 79.8, "log10_of_the_rate_per_second_with_1_mol_per_L_of_etchant": {"ωB97M-V": -1.2, "PBE0-D3(BJ)": -3.1, "r²SCAN-D4": -2.5, "LC-ωPBE-D3(BJ)": -4.8, "CCSD(T)": -3.2, "ωB97M-V in C-PCM": -0.8}, "log10_of_the_dilute_rate_constant_from_the_separate_reactants_by_ωB97M-V_L_per_mol_s": 4.4}, {"celsius": 80, "barrier_by_ωB97M-V_kJ_per_mol": 81.4, "log10_of_the_rate_per_second_with_1_mol_per_L_of_etchant": {"ωB97M-V": 0.8, "PBE0-D3(BJ)": -0.8, "r²SCAN-D4": -0.3, "LC-ωPBE-D3(BJ)": -2.2, "CCSD(T)": -0.8, "ωB97M-V in C-PCM": 1.2}}], "another_path": {"mechanism": "associative: the centre takes a new group, and the bond breaks afterwards", "points": ["the reactants' complex", "saddle 1", "intermediate 1", {"point": "saddle 4", "what": "Between the two ends of its descents, Si3–O8 forms and Si3–F7 breaks.", "unstable_mode_per_cm": "54i", "that_mode_mostly_changes": ["Si3–F7"], "free_energy_at_25_C_kJ_per_mol": {"ωB97M-V": 32.4, "PBE0-D3(BJ)": 35.6, "r²SCAN-D4": 24.6, "LC-ωPBE-D3(BJ)": 40.1, "CCSD(T)": 39.0, "ωB97M-V in C-PCM": 26.6}, "energy_without_thermal_terms_by_ωB97M-V_kJ_per_mol": -41.0, "centre": "Si3", "centre's_charge": 1.61, "centre's_neighbours": [{"atoms": "Si3–Si2", "group": "SiH₂(O), which leaves", "length_ang": 2.35, "bond_order": 0.89, "charge": 0.83}, {"atoms": "Si3–F4", "group": "F", "length_ang": 1.602, "bond_order": 0.64, "charge": -0.57, "hydrogen_bonds_accepted": 0, "angle_from_the_leaving_atom": 127}, {"atoms": "Si3–F5", "group": "F", "length_ang": 1.615, "bond_order": 0.63, "charge": -0.59, "hydrogen_bonds_accepted": 0, "angle_from_the_leaving_atom": 111}, {"atoms": "Si3–F6", "group": "F", "length_ang": 1.619, "bond_order": 0.61, "charge": -0.59, "hydrogen_bonds_accepted": 0, "angle_from_the_leaving_atom": 107}, {"atoms": "Si3–F7", "group": "F", "length_ang": 2.887, "bond_order": 0.07, "charge": -0.71, "hydrogen_bonds_accepted": 2, "angle_from_the_leaving_atom": 74}, {"atoms": "Si3–O8", "group": "OH₂", "length_ang": 3.166, "bond_order": 0.04, "charge": -0.82, "hydrogen_bonds_accepted": 0, "angle_from_the_leaving_atom": 73}]}, {"point": "intermediate 3", "what": "an adduct", "molecules": "Si₂H₅O₂F₃ + F⁻ + 2 H₂O", "free_energy_at_25_C_kJ_per_mol": {"ωB97M-V": 4.6, "PBE0-D3(BJ)": 0.5, "r²SCAN-D4": -7.5, "LC-ωPBE-D3(BJ)": 5.2, "CCSD(T)": 14.3, "ωB97M-V in C-PCM": -6.1}, "energy_without_thermal_terms_by_ωB97M-V_kJ_per_mol": -70.2, "centre": "Si3", "centre's_charge": 1.62, "centre's_neighbours": [{"atoms": "Si3–Si2", "group": "SiH₂(O), which leaves", "length_ang": 2.349, "bond_order": 0.86, "charge": 0.73}, {"atoms": "Si3–F4", "group": "F", "length_ang": 1.641, "bond_order": 0.59, "charge": -0.6, "hydrogen_bonds_accepted": 0, "angle_from_the_leaving_atom": 124}, {"atoms": "Si3–F5", "group": "F", "length_ang": 1.641, "bond_order": 0.59, "charge": -0.61, "hydrogen_bonds_accepted": 0, "angle_from_the_leaving_atom": 121}, {"atoms": "Si3–F6", "group": "F", "length_ang": 1.713, "bond_order": 0.5, "charge": -0.64, "hydrogen_bonds_accepted": 0, "angle_from_the_leaving_atom": 88}, {"atoms": "Si3–O8", "group": "OH₂", "length_ang": 1.845, "bond_order": 0.45, "charge": -0.79, "hydrogen_bonds_accepted": 0, "angle_from_the_leaving_atom": 97}]}, {"point": "saddle 5", "what": "Between the two ends of its descents, Si3–F7 forms.", "unstable_mode_per_cm": "120i", "that_mode_mostly_changes": ["Si3–F7"], "free_energy_at_25_C_kJ_per_mol": {"ωB97M-V": 39.8, "PBE0-D3(BJ)": 44.7, "r²SCAN-D4": 33.4, "LC-ωPBE-D3(BJ)": 45.8, "CCSD(T)": 54.7, "ωB97M-V in C-PCM": 35.9}, "energy_without_thermal_terms_by_ωB97M-V_kJ_per_mol": -38.2, "centre": "Si3", "centre's_charge": 1.6, "centre's_neighbours": [{"atoms": "Si3–Si2", "group": "SiH₂(O), which leaves", "length_ang": 2.355, "bond_order": 0.87, "charge": 0.77}, {"atoms": "Si3–F4", "group": "F", "length_ang": 1.644, "bond_order": 0.59, "charge": -0.6, "hydrogen_bonds_accepted": 0, "angle_from_the_leaving_atom": 151}, {"atoms": "Si3–F5", "group": "F", "length_ang": 1.691, "bond_order": 0.52, "charge": -0.64, "hydrogen_bonds_accepted": 0, "angle_from_the_leaving_atom": 91}, {"atoms": "Si3–F6", "group": "F", "length_ang": 1.649, "bond_order": 0.56, "charge": -0.62, "hydrogen_bonds_accepted": 0, "angle_from_the_leaving_atom": 107}, {"atoms": "Si3–F7", "group": "F", "length_ang": 2.543, "bond_order": 0.13, "charge": -0.7, "hydrogen_bonds_accepted": 2, "angle_from_the_leaving_atom": 75}, {"atoms": "Si3–O8", "group": "OH₂", "length_ang": 1.961, "bond_order": 0.36, "charge": -0.73, "hydrogen_bonds_accepted": 0, "angle_from_the_leaving_atom": 93}]}, {"point": "intermediate 4", "what": "an adduct", "molecules": "Si₂H₅O₂F₄⁻ + 2 H₂O", "free_energy_at_25_C_kJ_per_mol": {"ωB97M-V": -14.5, "PBE0-D3(BJ)": -4.0, "r²SCAN-D4": -16.1, "LC-ωPBE-D3(BJ)": -4.9, "CCSD(T)": -1.7, "ωB97M-V in C-PCM": -20.7}, "energy_without_thermal_terms_by_ωB97M-V_kJ_per_mol": -96.4, "centre": "Si3", "centre's_charge": 1.64, "centre's_neighbours": [{"atoms": "Si3–Si2", "group": "SiH₂(O), which leaves", "length_ang": 2.38, "bond_order": 0.82, "charge": 0.66}, {"atoms": "Si3–F4", "group": "F", "length_ang": 1.69, "bond_order": 0.52, "charge": -0.64, "hydrogen_bonds_accepted": 0, "angle_from_the_leaving_atom": 170}, {"atoms": "Si3–F5", "group": "F", "length_ang": 1.715, "bond_order": 0.48, "charge": -0.65, "hydrogen_bonds_accepted": 0, "angle_from_the_leaving_atom": 88}, {"atoms": "Si3–F6", "group": "F", "length_ang": 1.69, "bond_order": 0.51, "charge": -0.64, "hydrogen_bonds_accepted": 0, "angle_from_the_leaving_atom": 97}, {"atoms": "Si3–F7", "group": "F", "length_ang": 1.742, "bond_order": 0.45, "charge": -0.63, "hydrogen_bonds_accepted": 1, "angle_from_the_leaving_atom": 93}, {"atoms": "Si3–O8", "group": "OH₂", "length_ang": 2.071, "bond_order": 0.3, "charge": -0.71, "hydrogen_bonds_accepted": 0, "angle_from_the_leaving_atom": 88}]}, {"point": "saddle 6", "what": "Between the two ends of its descents, Si3–Si2 breaks and H11 moves from O10 to O1.", "unstable_mode_per_cm": "84i", "that_mode_mostly_changes": ["Si2–Si3"], "free_energy_at_25_C_kJ_per_mol": {"ωB97M-V": 51.5, "PBE0-D3(BJ)": 67.8, "r²SCAN-D4": 57.1, "LC-ωPBE-D3(BJ)": 80.6, "CCSD(T)": 68.3, "ωB97M-V in C-PCM": 46.1}, "energy_without_thermal_terms_by_ωB97M-V_kJ_per_mol": -28.8, "centre": "Si3", "centre's_charge": 1.99, "centre's_neighbours": [{"atoms": "Si3–Si2", "group": "SiH₂(O), which leaves", "length_ang": 3.353, "bond_order": 0.16, "charge": 0.15}, {"atoms": "Si3–F4", "group": "F", "length_ang": 1.702, "bond_order": 0.51, "charge": -0.61, "hydrogen_bonds_accepted": 1, "angle_from_the_leaving_atom": 82}, {"atoms": "Si3–F5", "group": "F", "length_ang": 1.639, "bond_order": 0.57, "charge": -0.62, "hydrogen_bonds_accepted": 0, "angle_from_the_leaving_atom": 176}, {"atoms": "Si3–F6", "group": "F", "length_ang": 1.666, "bond_order": 0.54, "charge": -0.63, "hydrogen_bonds_accepted": 0, "angle_from_the_leaving_atom": 83}, {"atoms": "Si3–F7", "group": "F", "length_ang": 1.66, "bond_order": 0.57, "charge": -0.62, "hydrogen_bonds_accepted": 0, "angle_from_the_leaving_atom": 85}, {"atoms": "Si3–O10", "group": "OH", "length_ang": 1.717, "bond_order": 0.62, "charge": -0.87, "hydrogen_bonds_accepted": 1, "angle_from_the_leaving_atom": 74}]}, "intermediate 2", "saddle 3", "the products' complex"], "barrier_at_25_C_kJ_per_mol": {"ωB97M-V": 83.7, "PBE0-D3(BJ)": 95.7, "r²SCAN-D4": 92.0, "LC-ωPBE-D3(BJ)": 105.2, "CCSD(T)": 94.3, "ωB97M-V in C-PCM": 82.8}}, "other_minima": [{"point": "intermediate 5", "what": "an adduct", "molecules": "Si₂H₄O₂F₃⁻ + HF + 2 H₂O", "free_energy_at_25_C_kJ_per_mol": {"ωB97M-V": -11.1, "PBE0-D3(BJ)": -12.1, "r²SCAN-D4": -19.4, "LC-ωPBE-D3(BJ)": -8.1, "CCSD(T)": -1.2, "ωB97M-V in C-PCM": -18.3}, "energy_without_thermal_terms_by_ωB97M-V_kJ_per_mol": -86.9, "centre": "Si3", "centre's_charge": 1.6, "centre's_neighbours": [{"atoms": "Si3–Si2", "group": "SiH₂(O), which leaves", "length_ang": 2.349, "bond_order": 0.85, "charge": 0.74}, {"atoms": "Si3–F4", "group": "F", "length_ang": 1.743, "bond_order": 0.45, "charge": -0.63, "hydrogen_bonds_accepted": 1, "angle_from_the_leaving_atom": 92}, {"atoms": "Si3–F5", "group": "F", "length_ang": 1.732, "bond_order": 0.47, "charge": -0.66, "hydrogen_bonds_accepted": 0, "angle_from_the_leaving_atom": 90}, {"atoms": "Si3–F6", "group": "F", "length_ang": 1.652, "bond_order": 0.58, "charge": -0.61, "hydrogen_bonds_accepted": 0, "angle_from_the_leaving_atom": 122}, {"atoms": "Si3–O8", "group": "OH", "length_ang": 1.687, "bond_order": 0.68, "charge": -0.88, "hydrogen_bonds_accepted": 1, "angle_from_the_leaving_atom": 123}]}], "net_reaction": {"about": "That bond's reaction with the neutral reagent, between separate molecules in the continuum with no explicit water, each at 1 mol/L but for water, which is pure. Against eight measured equilibria, ωB97M-V's net reactions are 28 kJ/mol (109%) too favourable for the four in which HF replaces a borate's OH, and 6 (47%) off on average for the rest. Against the NBS tables (Wagman et al., J. Phys. Chem. Ref. Data 11, Suppl. 2, 1982), ωB97M-V in SMD hydrates a lone HF 14 kJ/mol (43%) too weakly, and a water 4 kJ/mol (16%) too strongly, which by itself makes the side with HF too high.", "smiles": "F + O[SiH2][Si](F)(F)F >> F[Si](F)(F)F + O[SiH3]", "free_energy_at_25_C_kJ_per_mol": {"ωB97M-V": -141.5, "PBE0-D3(BJ)": -123.0, "r²SCAN-D4": -142.5, "LC-ωPBE-D3(BJ)": -125.7, "CCSD(T)": -144.5, "ωB97M-V in C-PCM": -143.5}, "energy_without_thermal_terms_by_ωB97M-V_kJ_per_mol": -134.5}, "other_saddles_or_held_points": {"about": "These are the structures' own B3LYP-D4 energies, with no thermal terms, above the reactants' complex. None is on the paths above.", "list": [{"between": ["intermediate 5", "intermediate 3"], "is_a_saddle": true, "energy_kJ_per_mol": 12.9, "changing_bonds_ang": ["F–H 1.36", "O–H 1.17", "O–H 1.06", "O–H 1.25"]}, {"between": ["the products' complex", "intermediate 4"], "is_a_saddle": true, "energy_kJ_per_mol": 67.9, "changing_bonds_ang": ["Si–Si 3.48"]}]}, "starts_in_the_search": 7919, "series": ["SiF₃ bound to a substituted Si, in which what changes is the group that leaves", "SiF₃–SiH₂OH with each etchant"], "structures_ang": {"the separate cluster": ["O 0.726 1.926 -0.126", "Si 1.017 0.336 0.210", "Si -0.917 -0.915 -0.255", "F -1.420 -0.778 -1.772", "F -0.752 -2.492 -0.010", "F -2.179 -0.480 0.635", "H 0.068 2.417 0.393", "H 1.367 0.093 1.629", "H 2.088 -0.108 -0.704"], "the reactants' complex": ["O 1.695 -0.609 0.323", "Si 1.866 1.022 0.262", "Si 0.524 1.957 -1.418", "F -0.296 0.970 -2.399", "F 1.542 2.626 -2.503", "F -0.398 3.237 -1.093", "F -0.674 -1.523 0.574", "O -1.086 -1.950 -2.024", "O -1.446 -2.363 2.947", "O -1.204 0.985 0.128", "H 0.782 -1.010 0.451", "H 3.285 1.291 -0.068", "H 1.515 1.706 1.533", "H -0.891 -1.068 -2.376", "H -0.952 -1.847 -1.051", "H -0.686 -2.823 3.332", "H -1.135 -2.065 2.054", "H -1.113 0.021 0.353", "H -1.329 1.442 0.974"], "saddle 1": ["O 1.679 1.329 -1.074", "Si 0.195 1.957 -1.407", "Si -1.430 0.965 -0.035", "F -2.770 1.861 -0.159", "F -1.962 -0.495 -0.436", "F -1.170 0.947 1.548", "F 0.829 -0.679 0.248", "O 1.854 0.273 2.529", "O 0.413 -2.033 -2.021", "O -0.469 -2.541 1.664", "H 1.582 0.482 -0.556", "H -0.233 1.713 -2.807", "H 0.177 3.413 -1.136", "H 1.147 0.811 2.913", "H 1.464 -0.082 1.695", "H 0.573 -1.561 -1.170", "H -0.532 -1.904 -2.189", "H -1.346 -2.602 1.260", "H -0.002 -1.853 1.134"], "intermediate 1": ["O -1.038 1.977 -0.189", "Si -1.721 0.680 -0.969", "Si -0.235 -0.998 -1.666", "F 0.436 -2.072 -0.596", "F -1.577 -2.046 -1.879", "F 0.230 -1.293 -3.216", "F 1.161 0.016 -1.484", "O 0.417 1.210 1.951", "O 2.787 0.801 0.557", "O -0.354 -1.474 2.107", "H -0.497 1.751 0.618", "H -2.425 1.241 -2.154", "H -2.759 0.053 -0.100", "H 1.314 1.128 1.551", "H 0.125 0.277 2.072", "H 2.276 0.522 -0.232", "H 3.245 1.611 0.286", "H -0.067 -1.826 1.245", "H -1.320 -1.558 2.095"], "saddle 2": ["O 0.716 -0.119 1.498", "Si 1.858 -1.092 0.379", "Si -0.909 -1.781 -1.104", "F -0.550 -0.181 -1.526", "F -2.358 -1.853 -1.877", "F -0.912 -3.351 -0.511", "F 0.062 -2.280 -2.357", "O 0.710 2.457 1.359", "O -1.155 2.326 -0.598", "O -1.379 -1.184 0.438", "H -0.214 -0.390 1.216", "H 2.901 -1.367 1.455", "H 2.559 0.127 -0.203", "H -1.065 2.918 -1.361", "H 0.060 2.532 0.611", "H -0.988 1.428 -0.953", "H 0.768 0.900 1.485", "H 1.546 2.804 1.011", "H -1.652 -1.894 1.038"], "intermediate 2": ["O 0.817 0.866 1.147", "Si 2.422 -0.094 1.157", "Si -1.963 -0.415 -1.056", "F -2.009 1.261 -0.720", "F -3.597 -0.422 -1.088", "F -1.945 -2.060 -1.439", "F -1.189 -0.080 -2.458", "O 0.203 2.868 -0.397", "O 0.387 -2.823 0.990", "O -1.127 -0.661 0.358", "H 0.017 0.300 0.892", "H 3.114 0.841 2.135", "H 2.993 0.560 -0.096", "H 1.168 -2.219 1.097", "H 0.735 2.920 -1.207", "H 0.624 -3.397 0.244", "H 0.724 1.706 0.589", "H -0.624 2.412 -0.661", "H -0.750 -1.565 0.512"], "saddle 3": ["O -1.791 1.213 -1.743", "Si -0.345 2.098 -2.245", "Si 0.960 -2.030 2.008", "F -0.653 -2.360 2.334", "F 2.561 -1.673 1.649", "F 1.190 -1.567 3.556", "F 1.221 -3.602 1.655", "O 1.995 0.493 -0.610", "O -1.824 -0.378 0.262", "O 0.461 -0.928 0.831", "H -2.248 0.080 1.005", "H -0.583 2.160 -3.756", "H -0.798 3.537 -1.974", "H -1.834 0.274 -0.528", "H 2.498 1.134 -0.082", "H -0.633 -0.670 0.578", "H 1.343 1.057 -1.161", "H -2.651 1.529 -2.057", "H 1.132 -0.366 0.278"], "the products' complex": ["O 1.415 0.506 0.773", "Si 2.326 1.393 -0.286", "Si -0.487 -1.529 -1.801", "F 1.168 -1.268 -2.042", "F -0.816 -0.320 -2.861", "F -2.153 -1.793 -1.615", "F -0.332 -3.034 -2.432", "O -0.606 1.318 2.489", "O -2.236 -0.728 1.609", "O -0.285 -1.247 -0.180", "H 0.826 -0.210 0.390", "H 3.451 0.599 -0.840", "H 2.871 2.531 0.492", "H -3.050 -0.366 1.227", "H -0.918 2.201 2.241", "H -1.745 0.055 1.962", "H 1.502 1.910 -1.408", "H 0.163 1.143 1.896", "H -1.095 -1.162 0.387"], "saddle 4": ["O 0.623 1.017 1.204", "Si -0.787 1.565 0.561", "Si -0.747 1.301 -1.774", "F -0.269 0.011 -2.594", "F 0.048 2.516 -2.479", "F -2.261 1.506 -2.312", "F 1.890 0.608 -0.826", "O -1.565 -1.503 -0.553", "O 0.851 -1.502 2.323", "O 1.191 -1.920 -0.472", "H 1.290 0.844 0.422", "H -1.960 0.883 1.148", "H -0.949 3.031 0.756", "H -1.837 -1.635 0.367", "H -0.598 -1.704 -0.555", "H 1.620 -1.513 2.912", "H 0.754 -0.561 2.047", "H 1.502 -1.000 -0.682", "H 1.202 -1.946 0.508"], "intermediate 3": ["O 0.744 1.605 0.152", "Si -0.805 1.388 0.731", "Si -1.521 -0.842 0.902", "F -2.397 -1.621 -0.246", "F -1.195 -1.725 2.246", "F -2.965 -0.254 1.612", "F 0.231 -1.454 -2.232", "O -0.038 -1.605 0.114", "O 2.255 -0.542 1.051", "O 1.051 1.002 -2.423", "H 1.904 0.351 0.833", "H -1.773 2.138 -0.119", "H -0.815 1.999 2.085", "H 2.382 -0.540 2.013", "H 0.076 -1.542 -0.994", "H 0.435 1.495 -2.986", "H 0.833 -1.339 0.516", "H 0.877 1.425 -0.825", "H 0.721 0.059 -2.429"], "saddle 5": ["O -2.407 -1.092 0.884", "Si -1.006 -1.497 0.077", "Si 0.832 -0.529 1.186", "F 1.478 0.643 2.142", "F 0.594 -1.526 2.531", "F 2.180 -1.305 0.637", "F -1.171 0.865 1.904", "O 1.106 0.799 -0.230", "O 1.317 -0.096 -2.731", "O -0.697 2.662 0.191", "H -2.178 -0.267 1.401", "H -1.111 -1.079 -1.353", "H -0.899 -2.984 0.070", "H 0.456 1.568 -0.205", "H 1.147 0.455 -1.169", "H 0.628 -0.752 -2.924", "H 2.153 -0.575 -2.850", "H -1.407 2.686 -0.469", "H -1.013 2.026 0.908"], "intermediate 4": ["O 0.846 1.739 0.152", "Si -0.574 1.204 0.912", "Si -1.449 -0.865 0.128", "F -1.868 -2.460 -0.244", "F -2.280 -1.025 1.619", "F -2.792 -0.223 -0.672", "F -0.486 -0.844 -1.324", "O 0.164 -1.798 1.032", "O 2.432 -0.480 0.544", "O 0.583 1.306 -2.545", "H 2.039 0.415 0.400", "H -1.583 2.309 0.818", "H -0.168 1.168 2.349", "H 3.002 -0.388 1.323", "H 0.237 -2.725 0.753", "H -0.095 1.831 -2.995", "H 1.058 -1.379 0.858", "H 0.806 1.736 -0.835", "H 0.129 0.478 -2.276"], "saddle 6": ["O 0.852 -0.441 1.506", "Si 1.950 -0.819 0.017", "Si -1.011 -1.778 -1.231", "F -0.985 -0.203 -1.876", "F -2.507 -2.180 -1.768", "F -0.632 -3.211 -0.469", "F -0.119 -2.264 -2.545", "O 0.499 2.100 1.816", "O -0.535 2.300 -0.698", "O -1.354 -1.115 0.315", "H -0.068 -0.740 1.226", "H 3.127 -1.312 0.850", "H 2.466 0.608 -0.115", "H 0.072 2.772 -1.288", "H 0.093 2.243 0.921", "H -0.648 1.419 -1.106", "H 0.754 0.550 1.729", "H -0.203 2.301 2.455", "H -1.751 -0.231 0.262"], "intermediate 5": ["O -2.055 -0.340 1.431", "Si -1.553 1.249 1.331", "Si -0.008 1.686 -0.384", "F -0.620 0.363 -1.340", "F 0.593 3.044 0.507", "F -0.350 2.696 -1.645", "F 0.041 -2.005 1.851", "O 1.520 0.972 -0.431", "O 0.037 -2.160 -2.092", "O 1.588 -1.691 0.073", "H 1.123 -2.016 -0.742", "H -2.803 2.035 1.130", "H -0.987 1.666 2.647", "H 0.741 -1.868 1.061", "H 2.203 1.484 0.029", "H 1.652 -0.710 -0.078", "H -0.263 -1.234 -1.970", "H -1.341 -1.000 1.574", "H 0.482 -2.171 -2.954"]}, "run_times": ["search by a learned potential (OrbMol-v2) plus a model of solvation, 2 runs (10 to 19 atoms): 170 to 998 s each on 16 vCPUs (AMD EPYC, Intel Xeon).", "convergence of saddles, with the descents to their ends, by B3LYP-D4 in C-PCM water, in PySCF, 10 runs (19 atoms): 217 to 1,453 s each on 8 vCPUs (AMD EPYC).", "relaxation of the lowest candidates by B3LYP-D4 in C-PCM water, in PySCF, 8 runs (19 atoms): 21 to 307 s each on 8 vCPUs (AMD EPYC, Intel Xeon).", "vibrations by B3LYP-D4 in C-PCM water, in PySCF, 13 runs (19 atoms): 274 to 585 s each on 16 vCPUs (AMD EPYC, Intel Xeon).", "def2-TZVPD single points in PySCF, in four functionals in SMD water, and in ωB97M-V also in C-PCM and a vacuum, 24 runs (2 to 19 atoms): 11 to 734 s each on 4 vCPUs (AMD EPYC, Intel Xeon).", "search by a learned potential (OrbMol-v2) plus a model of solvation, 4 runs (2 to 9 atoms): 11 to 172 s each on 4 vCPUs (AMD EPYC, Intel Xeon).", "relaxation of the lowest candidates by B3LYP-D4 in C-PCM water, in PySCF, 5 runs (2 to 10 atoms): 12 to 149 s each on 4 vCPUs (AMD EPYC, Intel Xeon).", "vibrations by B3LYP-D4 in C-PCM water, in PySCF, 5 runs (2 to 10 atoms): 7 to 118 s each on 4 vCPUs (AMD EPYC, Intel Xeon)."]}